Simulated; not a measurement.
{"material": "amorphous SiO₂/largely crystalline HfO₂ with an oxide layer of 50% Al and 50% Tc", "family": "dipole layers between amorphous silica and largely crystalline hafnia", "design": {"dopant": "Tc", "codopant": "Al", "share": 50}, "added_cations_1e14_per_cm2": {"Al": 3.63, "Tc": 3.63}, "method": "Learned potentials made this structure. NEP89 quenched the two films, and PET-MAD relaxed them, and then, with every mass set to 25 u, melted the middle of the stack at 5000 K, held it at 3200 K for 4.5 ps, cooled it to 1400 K in 9 ps and then to 100 K, and relaxed it. r²SCAN at 500 eV (PAW, Γ point, dipole correction) then relaxed it for up to 12 steps, towards 0.12 eV/Å. Atoms tagged 0 stayed where the potentials put them, and those tagged 2 moved as one body. The undoped stacks' and crystalline oxides' values were calculated beforehand in the DFT code, with the same PAW files. A threshold shift is the vacuum step of a blank, which is the same stack with a layer of HfO₂, less this stack's. In trials with Tc alone, no chain of bonds joined the silica to the hafnia in 8 of 11 cells. The shift of such a cell is that of two separate faces with the oxide between them, and not of a bonded gate stack.", "check_against_measurements": "This method missed its check: for six elements, differences between mean shifts were 0.32 V off, where 0.25 was allowed and predicting no change gives 0.44. That supports a large change's direction, and not its size. The other quantities are unchecked. Measured with Al alone, in other stacks: +40 mV for each 10¹⁴/cm² (Suarez-Segovia et al., IEEE Electron Device Letters), and +0.12 V for 0.56 nm of its oxide (Zheng et al., IEEE Transactions on Electron Devices, 2022). No measured shift was compared for Tc.", "limits": "There is no silicon channel, gate metal or fixed charge, and the layer was put at the interface by hand. The potentials have no explicit long-range electrostatics. PET-MAD's energies favour large dipoles more than r²SCAN's do, so it probably exaggerates differences between layers. The slab's free faces can set its gap. The melt's height is fixed by an assumed volume for each oxide, which the added thickness mostly repeats.", "note": "This is one small glass. Its step scatters from glass to glass by 0.6 to 1.2 V, depending on the layer, so only the mean of many is a prediction. A state's shares are as the DFT code divides it among the atoms, and another division would give other shares.", "zero_of_the_shifts": "The blank only adds HfO₂ to HfO₂, which should shift nothing, yet its vacuum step lies 0.26 ± 0.05 V from that of the stack with no layer, for an unknown cause. So the zero of these shifts is unsure by about that much, and those from the blank were mostly more negative than the measured ones.", "r2SCAN": {"vacuum_step_hafnia_less_silica_eV": -0.581, "slab_gap_eV": 1.601, "highest_filled_state_shares": {"O": 0.94, "Si": 0.0, "Hf": 0.05, "Tc": 0.0, "Al": 0.01}, "lowest_empty_state_shares": {"O": 0.49, "Si": 0.0, "Hf": 0.02, "Tc": 0.48, "Al": 0.0}, "threshold_shift_V": -1.347, "largest_force_left_eV_per_angstrom": 0.275, "dopants": {"Al": {"effective_coordination_number": 3.79, "oxygen_bond_angstrom": 1.759, "share_of_its_oxygens_on_Si": 0.27, "share_of_its_oxygens_on_Hf": 0.6}, "Tc": {"effective_coordination_number": 3.79, "oxygen_bond_angstrom": 1.711, "share_of_its_oxygens_on_Si": 0.0, "share_of_its_oxygens_on_Hf": 0.38}}, "Si_O_Si_bridges": 46, "oxygens_on_one_Si": 4, "O_O_bonds": 0}, "structure_from_the_learned_potentials": {"cell_angstrom": [10.5, 10.5, 30.0], "elements": "O O O O Si O O Si Si Si O O Si O O O O Si Si O O O O O Si Si O Si O O O O O Si Si Si O Si Si Si Si O O O O O O Si O O O O O O O O O O Si Si Si O O Si O O Si O O O Si O O O O O Hf O O Hf O O O O Hf O O O O O O O Hf O Hf O Hf O O Hf O O Hf Hf Hf Hf O Hf Hf O O Hf O O Hf O O O O O O Hf Hf O Hf O O O O O Hf Hf Hf O O Hf O Hf O O Hf O O O O O O O Tc O O O O O Al O O O Al O O Al Al Tc Tc O O O O Tc O O", "tags": "1011010000011000100100010110010101111111100011011001010111101110100100012111122221221221111122111222111211122112121221212111211212122222122112221111111111111111111111111111", "positions_angstrom": [[2.009, 6.889, 10.224], [8.428, 9.501, 7.198], [1.223, 2.301, 9.398], [1.144, 6.034, 12.534], [6.46, 1.243, 5.721], [8.05, 8.264, 12.424], [7.334, 5.438, 5.438], [0.918, 10.482, 6.236], [5.293, 10.36, 7.966], [8.407, 6.592, 5.897], [3.147, 2.494, 5.804], [9.426, 4.625, 12.555], [7.198, 8.061, 11.082], [2.041, 4.934, 5.775], [6.105, 4.55, 7.688], [6.341, 0.931, 7.314], [5.153, 0.026, 9.535], [0.314, 2.493, 8.048], [7.405, 8.448, 7.893], [1.656, 9.711, 9.888], [0.814, 1.424, 6.958], [8.409, 8.034, 5.066], [5.873, 8.886, 7.505], [4.572, 5.352, 9.763], [0.693, 5.272, 6.642], [4.753, 9.507, 10.686], [5.691, 1.829, 12.096], [3.574, 0.929, 5.85], [9.287, 2.164, 8.441], [5.291, 2.849, 9.61], [3.861, 0.274, 7.325], [3.634, 10.133, 11.613], [2.281, 0.068, 5.338], [0.361, 9.388, 8.971], [2.173, 7.068, 11.83], [0.27, 4.903, 11.739], [6.329, 6.691, 11.104], [0.69, 6.558, 9.363], [8.942, 1.294, 9.76], [7.859, 4.119, 12.628], [2.042, 9.968, 11.437], [7.872, 6.982, 7.389], [10.147, 10.115, 5.287], [5.003, 0.852, 5.051], [6.055, 9.232, 11.628], [10.295, 7.901, 9.276], [0.218, 3.897, 7.307], [6.361, 2.435, 10.787], [1.432, 0.911, 11.82], [9.927, 5.966, 5.871], [1.153, 6.205, 7.87], [4.44, 8.07, 10.002], [7.592, 0.254, 5.061], [1.738, 8.586, 12.269], [3.555, 4.084, 7.815], [7.388, 1.333, 10.107], [3.746, 6.647, 12.03], [7.206, 3.805, 11.165], [0.808, 2.16, 10.987], [6.264, 4.364, 6.056], [4.752, 6.614, 10.714], [9.663, 10.362, 9.467], [10.409, 5.411, 10.215], [4.898, 4.13, 8.729], [9.702, 1.959, 11.034], [6.743, 2.852, 5.607], [3.355, 4.049, 6.189], [1.178, 3.568, 11.661], [0.94, 9.397, 7.44], [4.732, 4.597, 5.501], [8.635, 9.6, 5.588], [7.528, 8.452, 9.542], [4.551, 9.466, 23.133], [6.92, 9.415, 16.615], [0.877, 0.723, 21.137], [3.053, 5.869, 19.217], [7.461, 7.652, 17.526], [7.32, 0.719, 24.893], [2.022, 9.464, 22.927], [0.78, 2.466, 24.515], [7.319, 7.722, 24.905], [5.487, 4.128, 17.906], [7.319, 4.214, 24.899], [4.876, 4.22, 24.942], [4.266, 4.15, 19.438], [4.876, 7.714, 24.944], [4.555, 2.468, 23.128], [8.611, 7.712, 21.292], [5.293, 7.606, 17.807], [8.352, 4.217, 16.552], [8.12, 3.129, 18.802], [0.606, 8.956, 19.76], [6.024, 2.466, 24.522], [9.798, 9.465, 23.136], [8.152, 5.64, 15.222], [5.533, 2.642, 20.263], [7.445, 2.423, 20.668], [4.877, 0.718, 24.944], [7.27, 5.974, 22.944], [6.023, 9.466, 24.525], [10.342, 2.437, 16.372], [2.977, 7.647, 21.252], [7.445, 9.493, 20.725], [0.774, 5.966, 24.518], [1.718, 2.44, 20.829], [2.014, 9.631, 20.835], [2.362, 3.512, 14.009], [3.436, 7.716, 23.413], [6.019, 5.967, 24.525], [0.064, 6.369, 19.989], [9.137, 0.099, 15.133], [8.683, 7.718, 23.426], [3.326, 8.601, 16.113], [7.269, 9.468, 22.94], [7.232, 6.072, 20.808], [4.553, 5.968, 23.125], [10.132, 4.22, 24.946], [8.053, 4.26, 21.259], [2.073, 7.719, 24.891], [6.336, 0.277, 19.739], [9.799, 5.97, 23.132], [1.676, 5.71, 20.822], [4.446, 0.88, 19.522], [3.451, 0.766, 21.271], [3.439, 4.217, 23.41], [2.81, 0.612, 14.995], [6.943, 1.821, 15.857], [2.026, 2.469, 22.927], [5.377, 5.639, 20.355], [2.073, 4.213, 24.884], [4.352, 7.48, 19.664], [3.441, 0.716, 23.41], [8.687, 4.218, 23.425], [10.132, 0.718, 24.944], [9.802, 2.47, 23.132], [0.778, 9.464, 24.517], [0.147, 4.599, 17.884], [8.69, 0.717, 23.422], [2.072, 0.714, 24.881], [1.527, 10.45, 17.287], [4.823, 7.185, 15.802], [2.023, 5.973, 22.931], [10.13, 7.714, 24.949], [7.275, 2.472, 22.938], [3.197, 4.151, 21.296], [7.245, 5.354, 13.495], [8.619, 0.758, 17.654], [3.859, 5.514, 15.226], [7.858, 0.393, 16.177], [3.09, 2.445, 19.234], [6.532, 6.107, 16.231], [0.237, 2.227, 19.035], [0.64, 4.044, 20.997], [4.251, 0.589, 17.385], [6.702, 9.064, 13.379], [8.821, 7.239, 16.152], [3.612, 9.443, 19.441], [4.989, 2.838, 14.544], [7.177, 4.429, 17.866], [7.777, 2.823, 13.554], [8.398, 0.738, 21.29], [9.817, 7.878, 19.883], [6.378, 1.796, 13.749], [9.888, 3.111, 17.837], [2.972, 10.313, 16.46], [5.705, 7.992, 14.328], [6.681, 0.109, 14.09], [8.412, 8.65, 19.033], [6.058, 8.004, 20.656], [3.599, 3.739, 15.096], [3.042, 3.16, 16.568], [7.629, 5.955, 18.785]]}, "structure_after_r2SCAN": {"cell_angstrom": [10.5, 10.5, 30.0], "elements": "O O O O Si O O Si Si Si O O Si O O O O Si Si O O O O O Si Si O Si O O O O O Si Si Si O Si Si Si Si O O O O O O Si O O O O O O O O O O Si Si Si O O Si O O Si O O O Si O O O O O Hf O O Hf O O O O Hf O O O O O O O Hf O Hf O Hf O O Hf O O Hf Hf Hf Hf O Hf Hf O O Hf O O Hf O O O O O O Hf Hf O Hf O O O O O Hf Hf Hf O O Hf O Hf O O Hf O O O O O O O Tc O O O O O Al O O O Al O O Al Al Tc Tc O O O O Tc O O", "tags": "1011010000011000100100010110010101111111100011011001010111101110100100012111122221221221111122111222111211122112121221212111211212122222122112221111111111111111111111111111", "positions_angstrom": [[2.073, 6.855, 10.228], [8.428, 9.501, 7.198], [1.23, 2.332, 9.4], [1.222, 6.026, 12.546], [6.46, 1.243, 5.721], [8.234, 8.177, 12.3], [7.334, 5.438, 5.438], [0.918, 10.482, 6.236], [5.293, 10.36, 7.966], [8.407, 6.592, 5.897], [3.147, 2.494, 5.804], [9.477, 4.741, 12.616], [7.273, 8.009, 11.037], [2.041, 4.934, 5.775], [6.105, 4.55, 7.688], [6.341, 0.931, 7.314], [5.191, 0.003, 9.54], [0.314, 2.493, 8.048], [7.405, 8.448, 7.893], [1.732, 9.703, 9.875], [0.814, 1.424, 6.958], [8.409, 8.034, 5.066], [5.873, 8.886, 7.505], [4.584, 5.331, 9.781], [0.693, 5.272, 6.642], [4.851, 9.489, 10.717], [5.786, 1.815, 12.037], [3.574, 0.929, 5.85], [9.287, 2.164, 8.441], [5.305, 2.828, 9.574], [3.861, 0.274, 7.325], [3.714, 10.112, 11.623], [2.281, 0.068, 5.338], [0.418, 9.378, 8.986], [2.248, 7.063, 11.832], [0.343, 4.909, 11.755], [6.4, 6.645, 11.067], [0.74, 6.549, 9.378], [8.982, 1.269, 9.747], [7.898, 4.066, 12.529], [2.123, 9.961, 11.426], [7.872, 6.982, 7.389], [10.147, 10.115, 5.287], [5.003, 0.852, 5.051], [6.172, 9.191, 11.631], [10.355, 7.896, 9.321], [0.218, 3.897, 7.307], [6.416, 2.413, 10.705], [1.5, 0.902, 11.791], [9.927, 5.966, 5.871], [1.153, 6.205, 7.87], [4.512, 8.056, 10.031], [7.592, 0.254, 5.061], [1.804, 8.577, 12.246], [3.555, 4.084, 7.815], [7.422, 1.287, 10.055], [3.813, 6.629, 12.041], [7.291, 3.785, 11.043], [0.836, 2.145, 10.993], [6.264, 4.364, 6.056], [4.812, 6.594, 10.724], [9.719, 10.353, 9.456], [10.469, 5.393, 10.235], [4.898, 4.13, 8.729], [9.734, 1.932, 11.024], [6.743, 2.852, 5.607], [3.355, 4.049, 6.189], [1.179, 3.538, 11.72], [0.94, 9.397, 7.44], [4.732, 4.597, 5.501], [8.635, 9.6, 5.588], [7.574, 8.446, 9.516], [5.445, 9.313, 22.815], [7.834, 9.274, 16.29], [1.773, 0.593, 20.783], [3.974, 5.73, 18.912], [8.318, 7.498, 17.167], [8.214, 0.566, 24.575], [2.916, 9.311, 22.609], [1.674, 2.313, 24.197], [8.213, 7.569, 24.586], [6.318, 4.011, 17.561], [8.213, 4.062, 24.581], [5.77, 4.067, 24.623], [5.179, 4.012, 19.155], [5.77, 7.561, 24.626], [5.449, 2.315, 22.81], [9.532, 7.563, 20.966], [6.176, 7.502, 17.597], [9.138, 4.152, 16.114], [8.989, 2.999, 18.411], [1.496, 8.802, 19.449], [6.919, 2.314, 24.204], [10.692, 9.312, 22.818], [8.824, 5.515, 14.775], [6.457, 2.502, 19.946], [8.357, 2.269, 20.343], [5.772, 0.566, 24.626], [8.165, 5.822, 22.626], [6.917, 9.313, 24.207], [11.126, 2.365, 16.002], [3.853, 7.495, 20.952], [8.357, 9.338, 20.394], [1.668, 5.814, 24.2], [2.635, 2.297, 20.507], [2.896, 9.49, 20.52], [2.994, 3.36, 13.758], [4.331, 7.563, 23.094], [6.913, 5.814, 24.207], [0.97, 6.219, 19.663], [9.731, 0.259, 14.646], [9.578, 7.565, 23.108], [3.945, 8.296, 16.219], [8.163, 9.315, 22.622], [8.167, 5.921, 20.474], [5.448, 5.815, 22.807], [11.026, 4.067, 24.628], [8.965, 4.099, 20.92], [2.967, 7.566, 24.573], [7.24, 0.123, 19.419], [10.694, 5.817, 22.814], [2.573, 5.566, 20.506], [5.351, 0.731, 19.212], [4.351, 0.626, 20.956], [4.334, 4.064, 23.092], [3.671, 0.144, 14.72], [7.668, 1.711, 15.93], [2.92, 2.316, 22.609], [6.304, 5.486, 20.063], [2.967, 4.06, 24.566], [5.264, 7.338, 19.431], [4.336, 0.564, 23.092], [9.582, 4.066, 23.106], [11.027, 0.565, 24.626], [10.696, 2.317, 22.814], [1.672, 9.311, 24.199], [0.918, 4.538, 17.532], [9.584, 0.565, 23.104], [2.967, 0.561, 24.563], [2.344, 10.434, 17.08], [5.483, 6.915, 15.751], [2.918, 5.82, 22.613], [11.025, 7.562, 24.63], [8.169, 2.319, 22.62], [4.098, 4.006, 20.982], [7.247, 5.194, 13.464], [9.636, 0.546, 17.349], [4.386, 5.282, 15.21], [8.676, 0.338, 15.959], [4.022, 2.296, 18.915], [7.293, 6.014, 15.97], [1.157, 2.147, 18.659], [1.547, 3.894, 20.676], [5.108, 0.385, 17.083], [7.005, 9.018, 13.344], [9.568, 7.076, 15.688], [4.499, 9.299, 19.155], [5.5, 2.594, 14.653], [8.013, 4.303, 17.471], [8.034, 2.701, 13.327], [9.292, 0.585, 20.972], [10.712, 7.718, 19.538], [6.669, 1.668, 13.574], [10.744, 3.011, 17.5], [3.768, 10.064, 16.294], [6.051, 7.93, 14.272], [7.081, 0.068, 13.983], [9.298, 8.462, 18.691], [6.969, 7.854, 20.406], [4.083, 3.54, 15.009], [3.359, 2.948, 16.396], [8.503, 5.787, 18.436]]}, "run_times": ["melt and quench of 2 cells with the learned potential PET-MAD, 64 runs (172 atoms): 3,551 to 6,414 s each on 4 vCPUs (AMD EPYC, Intel Xeon).", "r²SCAN relaxation, 128 runs (172 atoms): 168 to 1,793 s each on 16 vCPUs (AMD EPYC, Intel Xeon).", "HSE06 single point, 2 runs (172 atoms): 1,101 to 1,253 s each on 16 vCPUs (AMD EPYC, Intel Xeon)."]}